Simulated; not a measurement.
{"formula": "VP2O7", "space_group": "Fdd2", "property": "lattice thermal conductivity", "of": {"temperature_K": 600}, "method": {"name": "the phonons' Boltzmann equation with three-phonon, four-phonon and isotope scattering but none by spins, and wave-like tunnelling between branches, on forces from r²SCAN+U", "program": "The DFT code, phono3py 4.13 and FourPhonon 1.3, with our own scripts for the force constants", "known_error": "In our test of r²SCAN near 300 K on 7 crystals with such strongly damped phonons, it was typically a factor of 1.4 from the measured value, and mostly too low. None of those was a metal or a magnet, or held hydrogen."}, "notes": ["The crystal is taken as perfectly ordered, and any mixing of its elements on one kind of site, as in a solid solution, would usually lower the conductivity, and greatly if their masses differ widely.", "The conductivity is a mean over directions, for the perfect lattice as it is at 0 K, whether or not that survives to this temperature.", "The force constants were fitted to the forces in 70 randomly displaced supercells, with Born charges found by perturbation theory with PBEsol+U, on the crystal as relaxed in that, with a U of 2.4 eV on V.", "The forces are those of the antiferromagnetic state that was calculated, at 0 K. Heat that the spins carry is left out, and so is their scattering of phonons. That scattering would lower the lattice's part, above all where the spins are disordered. In our test at 300 K, MnF₂, MnO and MnTe, and NiO and Fe₂O₃ with a U, came out at 0.7 to 1.4 times their measured conductivities, but Cr₂O₃ at 3.4 times.", "The strongest bonds set the cubic forces' share, which says little of a loosely held atom.", "The carriers' medians are weighted by the heat that each mode carries, and that of the free path needn't be the product of the other two. These medians follow whichever modes still carry the heat, so more scattering can raise them.", "Branches are counted from the lowest at each wavevector.", "The phonons' mesh has 324 wavevectors, and a listed mode's share of the heat is that of all its equivalent wavevectors together. The modes nearest Γ also stand for the longer waves that the mesh misses, so their shares, and those of the lowest frequencies, depend on the mesh. The four-phonon rates are sampled at random, so the lifetime and share of a mode that is scattered mostly that way can be far off.", "Tunnelling between branches is in the conductivity, and is left out of the shares of the heat and of the medians.", "An element's sites are numbered in the order in which the structure lists them.", "The heat capacity and the diffusivity too are the vibrations' alone.", "Wavevectors q are in the reciprocal axes of the conventional cell.", "The remaining notes are on the crystal's structure and ground state.", "r²SCAN+U can choose the wrong magnetic order, or give one to a crystal that really has none.", "A U can give moments to a compound with one d electron that really has none, as it does the metal SrVO₃, and VO₂, whose ions really pair."], "caution": "Some of these results are doubtful; see the notes after them.", "values": {"conductivity_W_per_m_K": 1.8, "conductivity_by_axis_W_per_m_K": {"a": 1.7, "b": 1.9, "c": 1.9}, "isotopically_pure_conductivity_W_per_m_K": 1.8, "conductivity_in_100_nm_grains_W_per_m_K": 1.7, "conductivity_by_axis_within_one_100_nm_grain_W_per_m_K": {"a": 1.6, "b": 1.9, "c": 1.8}, "frequency_below_which_heat_is_carried_in_100_nm_grains_cm-1": {"50%": 111, "90%": 740}, "percent_of_heat_by_the_lowest_three_branches_in_100_nm_grains": 36, "lattice_thermal_diffusivity_mm2_per_s": 0.68, "isochoric_heat_capacity_MJ_per_m3_K": 2.72, "heat_carriers": {"median_free_path_nm": 1.7, "median_speed_km_per_s": 2.6, "median_lifetime_ps": 0.75, "percent_of_heat_capacity_that_carries_half_the_heat": 3.0}, "frequency_below_which_heat_is_carried_cm-1": {"50%": 100, "90%": 717}, "percent_of_heat_by_frequency_cm-1": {"0 to 100": 50, "100 to 200": 15, "200 to 300": 5, "300 to 400": 8, "400 to 500": 5, "500 to 600": 5, "600 to 700": 1, "700 to 800": 5, "800 to 900": 0, "900 to 1000": 2, "over 1000": 4}, "percent_of_heat_by_branch": {"1": 13, "2": 17, "3": 10, "4": 8, "5": 5, "6": 3, "7 to 60": 43}, "modes_that_carry_the_most_heat": [{"branch": 4, "at": "q = (1/3, 1/3, 0)", "equivalent_wavevectors": 4, "frequency_cm-1": 70, "speed_km_per_s": 6.3, "lifetime_ps": 3.7, "percent_of_heat": 3.9}, {"branch": 2, "at": "q = (1/3, 0, 0)", "equivalent_wavevectors": 2, "frequency_cm-1": 28, "speed_km_per_s": 3.8, "lifetime_ps": 14, "percent_of_heat": 3.2}, {"branch": 2, "at": "q = (0, 0, 1/9)", "equivalent_wavevectors": 2, "frequency_cm-1": 31, "speed_km_per_s": 3.4, "lifetime_ps": 14, "percent_of_heat": 3.1}, {"branch": 1, "at": "q = (0, 1/3, 0)", "equivalent_wavevectors": 2, "frequency_cm-1": 22, "speed_km_per_s": 3.1, "lifetime_ps": 19, "percent_of_heat": 2.7}, {"branch": 1, "at": "q = (0, 0, 1/9)", "equivalent_wavevectors": 2, "frequency_cm-1": 26, "speed_km_per_s": 2.8, "lifetime_ps": 17, "percent_of_heat": 2.5}, {"branch": 3, "at": "q = (1/3, 0, 0)", "equivalent_wavevectors": 2, "frequency_cm-1": 49, "speed_km_per_s": 6.5, "lifetime_ps": 3.2, "percent_of_heat": 2.0}, {"branch": 1, "at": "q = (1/3, 0, 0)", "equivalent_wavevectors": 2, "frequency_cm-1": 27, "speed_km_per_s": 3.6, "lifetime_ps": 9.6, "percent_of_heat": 1.9}, {"branch": 3, "at": "q = (0, 1/3, 0)", "equivalent_wavevectors": 2, "frequency_cm-1": 51, "speed_km_per_s": 6.7, "lifetime_ps": 2.7, "percent_of_heat": 1.8}], "heat_capacity_weighted_anharmonic_linewidth_percent_of_frequency": 5.4, "that_linewidth_without_four_phonon_scattering_percent": 3.3, "cubic_forces_at_classical_thermal_displacements_percent_of_harmonic": 18, "four_phonon_percent_of_heat_carrying_phonons_scattering": 34, "tunnelling_percent_of_conductivity": 42}, "structure": {"cell": {"a": 15.522, "b": 15.589, "c": 4.246}, "sites": [["V", "8a", 0, 0, 0], ["P", "16b", 0.0448, 0.2055, 0.2258], ["O", "8a", 0, 0, 0.6271], ["O", "16b", 0.029, 0.1222, 0.07], ["O", "16b", 0.0292, 0.2816, 0.9807], ["O", "16b", 0.1201, 0.4721, 0.6254]], "relaxed_in": "r²SCAN+U (U = 1 eV on V)", "starting_structure": "a calculated one from the Open Quantum Materials Database"}, "ground_state": {"method": "r²SCAN+U", "program": "dft", "energy_above_hull_meV_per_atom": 28, "magnetic_order": "antiferromagnetic"}, "notes_on_the_results": {"notes": ["The conductivity would be 48% higher without four-phonon scattering, and 2% higher in the relaxation-time approximation.", "Our own correction for the longest sound waves, which phono3py's mesh samples poorly, gives 7% of the conductivity.", "The grains' walls are taken to scatter every phonon. The conductivity in grains includes 0.77 W/(m K) of tunnelling, which was calculated again with the walls' scattering added to the modes' widths. The values by axis within one grain include tunnelling.", "Tunnelling isn't calculated again for the mean values without four-phonon scattering and with one isotope of each element, but is held at 0.77 W/(m K).", "By the fitted force constants, the lowest optical mode at Γ is 65 cm⁻¹, with 82% of its kinetic energy on O (32% on O2 and 28% on O4) and 18% on P; and the lowest mode of the waves that double the cell, at q = (1/2, 1/2, 1/2), is 56 cm⁻¹, with 63% of its kinetic energy on O (24% on O4 and 24% on O2), 22% on V and 15% on P. A mode can be low because its atoms are heavy, so these shares needn't show which atom is held most loosely.", "At 600 K its phonons are strongly damped. Heat then also shifts their frequencies, which is left out, and can change the value by a third or more.", "A separate calculation of its harmonic spectrum, by frozen waves, found no imaginary mode at its own wavevectors.", "The remaining notes are on the crystal's structure and ground state.", "The crystal lies 28 meV per atom above another structure of this formula, one from Alexandria in space group P-1."]}, "run_times": {"this_property": ["Drawing of randomly displaced supercells: 2 s on 4 vCPUs (AMD EPYC).", "r²SCAN+U single point, 74 runs (spin-polarised): from 14 s (100 atoms, 2 k-points) to 57 s (100 atoms, 2×2×2 k-mesh) on 16 vCPUs, summing to 33 min.", "PBEsol+U single point, 4 runs (20 atoms, spin-polarised): from 10 s (24 k-points, light settings) to 25 s (48 k-points) on 4 vCPUs (AMD EPYC), summing to 70 s.", "PBEsol+U single point (20 atoms, 160 k-points, spin-polarised): 22 s on 16 vCPUs (AMD EPYC).", "PBEsol+U search for the lowest filling of the orbitals, 2 runs (20 atoms, 24 k-points, spin-polarised, light settings): 13 to 18 s each on 4 vCPUs (AMD EPYC).", "PBEsol+U relaxation (20 atoms, 48 k-points, spin-polarised, 8 steps): 18 s on 16 vCPUs (Intel Xeon).", "PBEsol+U single point with band energies, 2 runs (20 atoms, 160 k-points, spin-polarised): 23 s (bands at 20 k-points) and 33 s (bands at 60 k-points) on 16 vCPUs (AMD EPYC).", "PBEsol+U DFPT permittivity and Born charges with their ground state (20 atoms, 81 k-points, 160-point k-mesh for the field's response in a reduced basis, spin-polarised): 4.7 min on 16 vCPUs (AMD EPYC).", "phono3py and FourPhonon, phonon Boltzmann transport with three-phonon scattering and randomly sampled four-phonon processes, after a fit of force constants to given forces (20 atoms, 324 three-phonon q-points): 5.4 min on 16 vCPUs (AMD EPYC).", "Together these used 12 vCPU-hours."]}}